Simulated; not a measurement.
{"material": "rutile TiO₂ with 1 Bi for Ti and 1 F for O in 8 formula units, in the lowest arrangement found, stress-free", "wanted": "its energy against competing phases", "series": ["rutile TiO₂ with 1 M for Ti and 1 F for O in 8 formula units, in the lowest arrangement found, stress-free: M changes", "rutile TiO₂ with 1 Bi for Ti in 8 formula units, made neutral, in the lowest arrangement found, stress-free: what makes it neutral changes", "rutile TiO₂ with n times 1 Bi for Ti and 1 F for O, in the lowest arrangement found, stress-free: the share changes"], "method": "Plane-wave PAW DFT in VASP 6.6.1 (a patched build, r10 and r13), at 0 K and without spin, in a neutral periodic cell, Ti₇BiO₁₅F. It has a cutoff of 600 eV, mostly the GW potentials, a correction for Pulay stress, and 16 k-points, moved a quarter of a step off Γ. The learned potential PET-MAD relaxed all 5 distinct arrangements of the added and missing atoms. It then searched for distortions from 184 shaken starts, and PBEsol relaxed its lowest 6 minima and went on from the lowest. The arrangements had two searches, of which the second and longer favoured symmetric ones, and replaced the first only if PBEsol put it 3 meV per formula unit lower. Each functional relaxed the atoms and the lattice itself, and went on downhill wherever a vibration at Γ was unstable, alone or with a strain, whose stiffness was taken from the learned potential. So only distortions with this cell's period were tried. PBEsol had put another form of the rutile cell, with 2.5% less volume, within 18 meV per formula unit of its own, so r²SCAN+rVV10 and the LDA then relaxed it too. That gave no minimum of this phase over 0.5 meV per formula unit below the one that each functional already had, which may be such a form itself. Each other phase has its own search and relaxations, in a cell and on a k-mesh of its own. The α-PbO₂-type cell had no test of its vibrations in DFT. HSE06's energies are for the r²SCAN+rVV10 structures, as PBEsol's on a fine k-mesh plus the hybrid's change from it on a coarse one.", "definitions": "A formula unit is that of the undoped host, TiO₂, with its share of any added or missing atoms. Energies have no zero-point or thermal part, and no surfaces. A cell's framework is the bonds of the cations on Ti's sites, up to 1.3 times each one's mean length. The cell counts as its phase while it keeps most of the ideal framework's bonds, gains few others, and keeps roughly its shape, so it may be tilted, distorted, or rebuilt around a dopant. Coordinations are Hoppe's effective ones.", "known_errors": ["Against measurements, where the first method is judged by marks that were set beforehand.", "The enthalpy from undoped rutile to anatase, brookite and α-PbO₂-type TiO₂, in r²SCAN+rVV10, PBEsol, the LDA and HSE06: 3 changes are off by 169%, 287%, 240% and 305% of their mean size (mark 50%); the sign is right in 0, 0, 0 and 0 of 3 (mark 100%). That misses.", "Every method here puts undoped anatase, brookite and α-PbO₂-type TiO₂ below rutile, though all three are measured to lie above it.", "In four cases, finer k-meshes moved these energies by up to 1.5 meV per formula unit (6% of that difference), and HSE06's by up to 4 meV (1% of that one).", "A doped cell is one arrangement, and not an average over them. So the arrangement, and the cell's shape, can decide the sign of a change, and of a trend with the share.", "The learned potential slightly favours polar forms. Of the first 135 cells that were searched again from another seed, two ended lower, by 1 and 4 meV per formula unit. "], "doubts": ["Some of these results are doubtful; see the notes after them."], "the anatase phase's energy over the rutile one's, in meV per formula unit": {"r²SCAN+rVV10": -39.8, "PBEsol": -76.2, "LDA": -71.5, "HSE06": -106.9, "methods_agree_on_the_sign": "yes"}, "the α-PbO₂-type phase's energy over the rutile one's, in meV per formula unit": {"r²SCAN+rVV10": -38.1, "PBEsol": -10.8, "LDA": -40.8, "HSE06": 10.4, "methods_agree_on_the_sign": "no"}, "changes": {"from": "rutile TiO₂, stress-free", "the anatase phase's energy over the rutile one's, in meV per formula unit": {"r²SCAN+rVV10": -35.5, "PBEsol": -13.4, "LDA": -36.9, "HSE06": -15.6, "methods_agree_on_the_sign": "yes"}, "the α-PbO₂-type phase's energy over the rutile one's, in meV per formula unit": {"r²SCAN+rVV10": -11.5, "PBEsol": 11.6, "LDA": -12.3, "HSE06": 16.6, "methods_agree_on_the_sign": "no"}}, "each_phase_in_r²SCAN+rVV10": {"rutile": {"space_group": "Cm", "a_b_c_A": [4.77, 4.77, 3.024], "volume_per_formula_unit_A3": 34.3, "mean_bond_A_and_coordination": {"Ti": [1.927, 5.3], "Bi": [2.278, 6.0]}, "framework's_bonds": {"ideal": 48, "lost": 3, "new": 0}, "largest_shift_from_an_ideal_site_A": 0.35, "HSE06_gap_eV": 2.92}, "anatase": {"space_group": "Cm", "a_b_c_A": [3.774, 3.799, 10.235], "volume_per_formula_unit_A3": 36.69, "mean_bond_A_and_coordination": {"Ti": [1.938, 5.8], "Bi": [2.295, 5.6]}, "framework's_bonds": {"ideal": 48, "lost": 1, "new": 0}, "largest_shift_from_an_ideal_site_A": 0.79, "HSE06_gap_eV": 2.9}, "α-PbO₂-type": {"space_group": "P1", "a_b_c_A": [4.679, 5.595, 4.992], "volume_per_formula_unit_A3": 32.66, "mean_bond_A_and_coordination": {"Ti": [1.93, 5.2], "Bi": [2.291, 6.0]}, "framework's_bonds": {"ideal": 48, "lost": 0, "new": 1}, "largest_shift_from_an_ideal_site_A": 0.49, "HSE06_gap_eV": 3.07}}, "notes_on_the_results": {"doubts": ["The α-PbO₂-type cell is partly rebuilt, since its framework has 1 bond that the ideal phase lacks."]}, "run_times": ["a search with the learned potential PET-MAD, 3 runs (24 atoms): 76 to 147 s each on 16 vCPUs (AMD EPYC, Intel Xeon).", "a search with the learned potential PET-MAD, 3 runs (24 atoms): 122 to 220 s each on 32 vCPUs (AMD EPYC, Intel Xeon).", "PBEsol relaxation in VASP, 16 runs (24 atoms): 85 to 586 s each on 16 vCPUs (AMD EPYC, Intel Xeon).", "PBEsol forces on displaced atoms in VASP, 14 runs (24 atoms): 674 to 1,552 s each on 16 vCPUs (AMD EPYC, Intel Xeon).", "r²SCAN+rVV10 relaxation in VASP, 7 runs (24 atoms): 432 to 1,665 s each on 16 vCPUs (AMD EPYC).", "PBEsol permittivity and Born charges by perturbation theory in VASP, 3 runs (24 atoms): 643 to 1,573 s each on 16 vCPUs (AMD EPYC).", "r²SCAN+rVV10 forces on displaced atoms in VASP, 10 runs (24 atoms): 611 to 1,371 s each on 16 vCPUs (AMD EPYC, Intel Xeon).", "LDA relaxation in VASP, 4 runs (24 atoms): 110 to 887 s each on 16 vCPUs (AMD EPYC, Intel Xeon).", "LDA forces on displaced atoms in VASP, 7 runs (24 atoms): 80 to 1,034 s each on 16 vCPUs (AMD EPYC, Intel Xeon).", "r²SCAN+rVV10 relaxation under constant forces in VASP, 2 runs (24 atoms): 1,677 to 1,908 s each on 16 vCPUs (AMD EPYC, Intel Xeon).", "r²SCAN+rVV10 levels on a fine mesh in VASP (24 atoms): 839 s on 16 vCPUs (AMD EPYC).", "PBEsol relaxation under constant forces in VASP, 2 runs (24 atoms): 274 to 282 s each on 16 vCPUs (Intel Xeon).", "PBEsol levels on a fine mesh in VASP, 4 runs (24 atoms): 254 to 377 s each on 16 vCPUs (AMD EPYC, Intel Xeon).", "LDA permittivity and Born charges by perturbation theory in VASP (24 atoms): 1,136 s on 16 vCPUs (AMD EPYC).", "LDA relaxation under constant forces in VASP, 2 runs (24 atoms): 349 to 548 s each on 16 vCPUs (AMD EPYC).", "LDA levels on a fine mesh in VASP (24 atoms): 266 s on 16 vCPUs (Intel Xeon).", "HSE06 single point in VASP, 3 runs (24 atoms): 706 to 803 s each on 32 vCPUs (AMD EPYC, Intel Xeon).", "dielectric-dependent hybrid single point in VASP (24 atoms): 845 s on 32 vCPUs (AMD EPYC)."]}